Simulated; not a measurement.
{"material": "amorphous Ta₅₉Sr₁₈Zr₁₈Si₅ oxide", "nominal_atomic_percent": {"O": 67.9, "Si": 1.61, "Sr": 5.78, "Ta": 18.94, "Zr": 5.78}, "how_its_cells_were_made": "The learned potential PET-MAD-S 1.6 cooled 6 melts of about 101 atoms (starting temperature 3800 to 4500 K) at 83 to 99 K/ps, with its pressure corrected to DFT's, to 45% of their starting temperature, and then to 300 K in a few ps. VASP, in r²SCAN+rVV10 without spin, then relaxed each glass's atoms and volume at 0 K. Springs kept the hot anions from pairing. So fast a quench leaves more disorder than a real glass has, and the composition may really crystallise or unmix.", "cells": 6, "density": {"method": "The volume that VASP's r²SCAN+rVV10 gave after the learned potential's quench.", "known_error": "It was 4% from the measured density (root mean square) in 45 oxide glasses and dense films.", "g_per_cm3": 6.55}, "thermal_conductivity": {"method": "Calculated by the harmonic theory of Allen and Feldman, in r²SCAN+rVV10 without spin, by our plane-wave PAW DFT code. That relaxed each cell's atoms again at its volume, to 0.003 eV/Å, and found its force constants by perturbation theory, at 500 eV and Γ. They were interpolated to 4×4×4 wavevectors, with the long-ranged forces of the Born charges. A mode's diffusivity sums its couplings to the others by the heat flux, and we gave that sum's delta function a Gaussian's standard deviation of 1 to 1.1 meV, which is four spacings of the lower half of the modes. The modes have Bose–Einstein statistics, and the structure is frozen at every temperature. Anharmonicity, the long free paths of sound waves, any electrons' heat and a film's interfaces are left out.", "known_error": "It usually reads low, and it failed its check on films. For about 55 bulk oxide glasses at room temperature, it gave a median 0.8 of the measured value, and 0.65 to 1.1 for eight in ten. About a quarter of those were measured as diffusivities, which we multiplied by our own heat capacities. For 19 oxide and nitride films the median was 0.8 too, but that range was 0.5 to 1.6, and it predicted the changes between one laboratory's films no better than assuming none. In–Zn and In–Ga–Zn oxides read 0.45 to 0.75, and no oxide of Hf or Zr could be checked. Other temperatures are nearly unchecked, and the cold values can be much lower still, as Si₃N₄'s was at 100 K.", "numerical_tests": "In tests on three to fourteen oxide cells each, other k-points, a higher cutoff or HSE06 moved the value at 300 K by under 2%. Twice the atoms moved Al₂O₃'s by 2%, and SiO₂'s by −1 ± 8%. VASP's force constants, with our own sum, agreed within 3% in two cells.", "at_300_k_w_per_m_k": 0.66, "its_standard_error_over_the_cells": 0.01, "by_cell_at_300_k_w_per_m_k": {"1": 0.675, "2": 0.67, "3": 0.587, "4": 0.671, "5": 0.677, "6": 0.679}, "thermal_diffusivity_at_300_k_mm2_per_s": 0.302, "by_temperature_w_per_m_k": {"100 K": 0.348, "150 K": 0.466, "200 K": 0.552, "250 K": 0.614, "300 K": 0.66, "400 K": 0.719, "500 K": 0.753, "600 K": 0.774}}, "minimum_thermal_conductivity": {"method": "Cahill and Pohl's formula, for comparison, with the speeds of sound from Voigt's averages of VASP's r²SCAN+rVV10 elastic constants. For those a learned potential proposed how the ions follow a strain.", "known_error": "For about 75 oxides and nitrides, the value at 300 K was a median 1.0 times the measured one, and 0.7 to 1.6 for eight in ten. Such cells' Young's moduli average about a fifth under the measured ones, so the speeds are probably a tenth low.", "longitudinal_and_transverse_speeds_km_per_s": [4.12, 2.24], "at_300_k_w_per_m_k": 0.76, "at_high_temperature_w_per_m_k": 0.82}, "thermodynamics": {"method": "Our harmonic sums over the same r²SCAN+rVV10 modes of our DFT code, at constant volume.", "known_error": "They weren't checked against measurements. They leave out anharmonicity, expansion, the glass transition and the configurational entropy.", "heat_capacity_j_per_g_k": {"100 K": 0.148, "150 K": 0.214, "200 K": 0.266, "250 K": 0.304, "300 K": 0.333, "400 K": 0.372, "500 K": 0.394, "600 K": 0.408}, "vibrational_entropy_at_300_k_j_per_k_and_mole_of_atoms": 20.8, "zero_point_energy_mev_per_atom": 70.1}, "vibrations": {"method": "Our sums over the same harmonic r²SCAN+rVV10 modes and Allen–Feldman diffusivities of our DFT code, with the cells pooled. A participation ratio is 1 where all atoms share a mode's energy equally.", "known_error": "They weren't checked against measurements. In four cells of various glasses, VASP's wavenumbers agreed within about 5 cm⁻¹ (root mean square). So small a cell describes the lowest band poorly, and overstates a localised mode's participation ratio.", "columns": ["per cent of the modes", "their mean diffusivity in mm²/s", "per cent of the conductivity at 300 K", "their mean participation ratio at Γ", "per cent of the infrared intensity at Γ, by the Born charges of every cell"], "by_wavenumber_per_cm": {"0 to 100": [11.6, 0.479, 24.4, 0.23, 1.0], "100 to 200": [18.6, 0.321, 25.4, 0.32, 4.8], "200 to 300": [16.2, 0.269, 17.1, 0.38, 14.1], "300 to 400": [13.5, 0.273, 13.0, 0.34, 16.6], "400 to 500": [11.6, 0.227, 8.1, 0.27, 14.4], "500 to 600": [8.2, 0.202, 4.3, 0.19, 14.2], "600 to 700": [7.5, 0.237, 3.7, 0.19, 16.7], "700 to 800": [4.5, 0.292, 2.2, 0.18, 9.8], "800 to 900": [4.8, 0.231, 1.4, 0.16, 4.4], "900 to 1000": [2.6, 0.082, 0.2, 0.08, 1.7], "1000 to 1100": [0.9, 0.053, 0.0, 0.03, 2.0], "1100 to 1200": [0.1, 0.136, 0.0, 0.04, 0.2]}}, "dielectric_response": {"method": "Perturbation theory in r²SCAN+rVV10 by our DFT code, on a shifted 2×2×2 mesh, with the ions' part from the harmonic modes at Γ. One soft mode can dominate that part in a cell, so these are medians over every cell.", "known_error": "These weren't themselves checked against measurements. In 356 oxide cells both constants were a median 2% above those of a method in VASP, whose static constant erred by about 25% against measured oxides. That one was 1.6 to 1.8 times too high for five of nine films with much La or Zr, and only 0.4 to 0.6 of the four highest measured constants, those of Nb₂O₅, SrTa₂O₆, LaLuO₃ and a bismuth borate.", "electronic_dielectric_constant": 3.92, "static_dielectric_constant": 17.7, "mean_born_charges_e": {"O": -2.36, "Si": 3.68, "Sr": 2.68, "Ta": 5.77, "Zr": 5.14}}, "run_times": ["r²SCAN+rVV10 relaxation, perturbation theory with a field and Allen–Feldman sums in our DFT code, 6 runs (97 to 103 atoms): 539 to 656 s each on 16 vCPUs (AMD EPYC)."]}